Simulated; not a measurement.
{"series": "Permittivity and gap: perovskite SrZrO₃ with 1 Bi for Sr and 1 M for Sr in 8 formula units, in the lowest arrangement found, stress-free", "what_changes": "M", "about": "These values are gathered from the members' own records, and the series may have further members that aren't given here. A pair of members is compared in the methods that have both. The methods disagree on it if two put it in opposite orders, each by more than any stated margin, and it's otherwise too close to tell if one is within that margin. Signs are counted likewise. A percentage is null where the mean size is within the margin. Agreement between methods doesn't show that they're right.", "quantities": [{"quantity": "1000 over the mean static permittivity", "methods_and_checks": ["DFT in VASP at 0 K, in small ordered cells, from structures that the learned potential PET-MAD proposed. Each functional has its own relaxations. A ferroelectric cell's permittivity is that of one frozen domain. So a dopant or strain that makes it more polar can lower it here, and yet raise it at room temperature, by bringing the Curie point nearer. No such permittivity has a check against measurements. Of the checks against measurements that bear on such cells, r²SCAN+rVV10 passed 2 and missed 1, as the members' records say. It missed the check of changes with doping and alloying. A doped cell is one arrangement in one shape of cell, either of which can decide the sign of a change."], "members": [{"member": "K", "note": "By formal charges, its ions' shifts give a polarisation in µC/cm² of 9 in r²SCAN+rVV10, 7.9 in PBEsol and 5.8 in the LDA. Its own record lists a doubt.", "r²SCAN+rVV10": 24.7, "PBEsol": 19.0, "LDA": 23.0}, {"member": "Li", "note": "By formal charges, its ions' shifts give a polarisation in µC/cm² of 17.1 in r²SCAN+rVV10, 11.8 in PBEsol and 12 in the LDA. The perovskite cell ends in another form in r²SCAN+rVV10 than in PBEsol and the LDA, so their values are for different structures, in which some distances differ by about 1.1 Å or more, even at one volume. Its own record lists a doubt.", "r²SCAN+rVV10": 19.3, "PBEsol": 24.2, "LDA": 28.3}, {"member": "Na", "note": "By formal charges, its ions' shifts give a polarisation in µC/cm² of 8.9 in r²SCAN+rVV10, 8.4 in PBEsol and 5.1 in the LDA. Its own record lists a doubt.", "r²SCAN+rVV10": 24.1, "PBEsol": 19.9, "LDA": 20.1}], "agreement": {"margin": 0.4, "all methods": {"on_each_member's_sign": {"agree": 3, "disagree": 0}, "on_each_pair's_order": {"agree": 0, "disagree": 3}}, "PBEsol against r²SCAN+rVV10": {"on_each_member's_sign": {"agree": 3, "disagree": 0}, "on_each_pair's_order": {"agree": 0, "disagree": 3}, "mean_difference": -1.67, "mean_absolute_difference_as_percent_of_the_mean_size": 21.7, "mean_absolute_difference_in_changes_between_members_as_percent_of_their_mean_size": 196.3}, "LDA against r²SCAN+rVV10": {"on_each_member's_sign": {"agree": 3, "disagree": 0}, "on_each_pair's_order": {"agree": 1, "disagree": 2}, "mean_difference": 1.1, "mean_absolute_difference_as_percent_of_the_mean_size": 21.6, "mean_absolute_difference_in_changes_between_members_as_percent_of_their_mean_size": 240.7}}}, {"quantity": "the permittivity between fields of ±1 MV/cm along the most polarisable axis", "methods_and_checks": ["DFT in VASP at 0 K, in small ordered cells, from structures that the learned potential PET-MAD proposed. Each functional has its own relaxations. For such cells it has no check against measurements. A doped cell is one arrangement in one shape of cell, either of which can decide the sign of a change."], "members": [{"member": "K", "note": "The field switches it in PBEsol. Its own record lists a doubt.", "r²SCAN+rVV10": 41.4, "PBEsol": 118.0, "LDA": 69.9}, {"member": "Li", "note": "The field switches it in r²SCAN+rVV10. The perovskite cell ends in another form in r²SCAN+rVV10 than in PBEsol and the LDA, so their values are for different structures, in which some distances differ by about 1.1 Å or more, even at one volume. Its own record lists a doubt.", "r²SCAN+rVV10": 126.0, "PBEsol": 46.9, "LDA": 38.5}, {"member": "Na", "note": "The field switches it in PBEsol. Its own record lists a doubt.", "r²SCAN+rVV10": 41.5, "PBEsol": 124.0, "LDA": 78.9}], "agreement": {"margin": 1.2, "all methods": {"on_each_member's_sign": {"agree": 3, "disagree": 0}, "on_each_pair's_order": {"agree": 0, "disagree": 2, "too_close_to_tell": 1}}, "PBEsol against r²SCAN+rVV10": {"on_each_member's_sign": {"agree": 3, "disagree": 0}, "on_each_pair's_order": {"agree": 0, "disagree": 2, "too_close_to_tell": 1}, "mean_difference": 26.7, "mean_absolute_difference_as_percent_of_the_mean_size": 114.0, "mean_absolute_difference_in_changes_between_members_as_percent_of_their_mean_size": 191.0}, "LDA against r²SCAN+rVV10": {"on_each_member's_sign": {"agree": 3, "disagree": 0}, "on_each_pair's_order": {"agree": 0, "disagree": 2, "too_close_to_tell": 1}, "mean_difference": -7.2, "mean_absolute_difference_as_percent_of_the_mean_size": 73.4, "mean_absolute_difference_in_changes_between_members_as_percent_of_their_mean_size": 147.6}}}, {"quantity": "the gap, in eV", "methods_and_checks": ["DFT in VASP at 0 K, in small ordered cells, from structures that the learned potential PET-MAD proposed. Each functional has its own relaxations, but for the hybrids and any G₀W₀, which are on the r²SCAN+rVV10 structures. Of the checks against measurements that bear on such cells, HSE06 passed 1 and missed none, as the members' records say. A doped cell is one arrangement in one shape of cell, either of which can decide the sign of a change."], "members": [{"member": "K", "note": "Its own record lists a doubt.", "r²SCAN+rVV10": 4.07, "PBEsol": 3.56, "LDA": 3.58, "HSE06": 5.05, "dielectric-dependent hybrid": 5.42}, {"member": "Li", "note": "The perovskite cell ends in another form in r²SCAN+rVV10 than in PBEsol and the LDA, so their values are for different structures, in which some distances differ by about 1.1 Å or more, even at one volume. Its own record lists a doubt.", "r²SCAN+rVV10": 4.05, "PBEsol": 3.65, "LDA": 3.63, "HSE06": 5.0, "dielectric-dependent hybrid": 5.38}, {"member": "Na", "note": "Its own record lists a doubt.", "r²SCAN+rVV10": 4.03, "PBEsol": 3.54, "LDA": 3.55, "HSE06": 4.98, "dielectric-dependent hybrid": 5.35}], "agreement": {"margin": 0.02, "all methods": {"on_each_member's_sign": {"agree": 3, "disagree": 0}, "on_each_pair's_order": {"agree": 0, "disagree": 1, "too_close_to_tell": 2}}, "PBEsol against r²SCAN+rVV10": {"on_each_member's_sign": {"agree": 3, "disagree": 0}, "on_each_pair's_order": {"agree": 0, "disagree": 0, "too_close_to_tell": 3}, "mean_difference": -0.467, "mean_absolute_difference_as_percent_of_the_mean_size": 11.5, "mean_absolute_difference_in_changes_between_members_as_percent_of_their_mean_size": 275.0}, "LDA against r²SCAN+rVV10": {"on_each_member's_sign": {"agree": 3, "disagree": 0}, "on_each_pair's_order": {"agree": 1, "disagree": 0, "too_close_to_tell": 2}, "mean_difference": -0.463, "mean_absolute_difference_as_percent_of_the_mean_size": 11.4, "mean_absolute_difference_in_changes_between_members_as_percent_of_their_mean_size": 175.0}, "HSE06 against r²SCAN+rVV10": {"on_each_member's_sign": {"agree": 3, "disagree": 0}, "on_each_pair's_order": {"agree": 1, "disagree": 0, "too_close_to_tell": 2}, "mean_difference": 0.96, "mean_absolute_difference_as_percent_of_the_mean_size": 23.7, "mean_absolute_difference_in_changes_between_members_as_percent_of_their_mean_size": 75.0}, "dielectric-dependent hybrid against r²SCAN+rVV10": {"on_each_member's_sign": {"agree": 3, "disagree": 0}, "on_each_pair's_order": {"agree": 1, "disagree": 0, "too_close_to_tell": 2}, "mean_difference": 1.33, "mean_absolute_difference_as_percent_of_the_mean_size": 32.9, "mean_absolute_difference_in_changes_between_members_as_percent_of_their_mean_size": 75.0}}}]}